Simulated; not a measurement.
{"formula": "Ga2SnS4", "space_group": "Cccm", "property": "relaxed structure and formation energy", "method": {"name": "r²SCAN", "program": "dft", "known_error": "On compounds other than oxides and halides in our tests, it missed measured formation enthalpies by 0.06 eV per atom and volumes by 1.6% on average. Its competing phases and elements may have used any of our builds. Put on one zero, their energies agreed within 0.13 meV per atom in nine of ten, but about one magnetic run in fifty ended in another state."}, "notes": ["The values with spin–orbit coupling rest on a further run, with no atom moved. All the others leave it out.", "The hull is built from a list of measured and predicted phases of these elements, in the same method. Most of those were relaxed by a learned potential and then loosely by DFT, which in a few left the potential's cell as it was.", "A label such as S1 counts that element's sites, in the structure's order.", "Our list of phases has no other structure of this formula, so none was compared.", "The gap in r²SCAN is typically 20 to 30% too narrow, by our tests."], "values": {"formation_energy_eV_per_atom": -0.689, "energy_above_hull_meV_per_atom": 49, "cohesive_energy_eV_per_atom": 3.65, "band_gap_eV": 2.08, "gap_is_direct": false, "least_direct_gap_eV": 2.18, "density_g_per_cm3": 4.01, "volume_Å3_per_atom": 22.87, "magnetic_order": "none", "formation_energy_with_spin_orbit_eV_per_atom": -0.684, "band_gap_with_spin_orbit_eV": 2.05, "least_direct_gap_with_spin_orbit_eV": 2.08, "dimensions_of_bonding": 3, "is_polar": false, "nearest_neighbours_Å": {"Ga–S": 2.27, "Sn–S": 3.05}, "neighbours": {"Sn": "8 S (4 at 3.05 and 4 at 3.10 Å)", "Ga": "4 S (1 at 2.27, 2 at 2.29 and 1 at 2.32 Å) [GaS₄ tetrahedron, angles 97 to 121°]", "S1": "2 Ga at 2.29 Å (82° apart) and 2 Sn at 3.10 Å", "S2": "2 Ga at 2.27 and 2.32 Å (83° apart) and 2 Sn at 3.05 Å"}, "shortest_distances_of_other_pairs_Å": {"Ga–Ga": 3.01, "Sn–Ga": 3.75}, "lowest_mixture_of_other_formulas": [{"formula": "Ga4SnS7", "space_group": "Pc", "share_of_atoms": 0.571, "formation_energy_eV_per_atom": -0.777}, {"formula": "Ga2Sn2S5", "space_group": "Pna2_1", "share_of_atoms": 0.429, "formation_energy_eV_per_atom": -0.686, "structure_is_from": "the Materials Project"}], "energy_above_that_mixture_meV_per_atom": 49}, "structure": {"cell": {"a": 6.02, "b": 10.292, "c": 10.336}, "sites": [["Sn", "4a", 0, 0, 0.25], ["Ga", "8l", 0.0015, 0.2644, 0], ["S", "8k", 0.25, 0.25, 0.1674], ["S", "8l", 0.2295, 0.9166, 0]], "relaxed_in": "r²SCAN", "before_relaxation": {"source": "a guess, made by putting other elements into a structure that a learned potential had relaxed, and scaling its cell", "space_group": "Cccm", "cell": {"a": 5.501, "b": 10.799, "c": 10.836}, "sites": [["Sn", "4a", 0, 0, 0.25], ["Ga", "8l", 0.0003, 0.2541, 0], ["S", "8k", 0.25, 0.25, 0.141], ["S", "8l", 0.2429, 0.8914, 0]]}}, "notes_on_the_results": {"notes": ["DFT reaches this structure both by itself and after a learned potential has taken the relaxation's first steps. No distortion of lower symmetry was looked for, except any that an order of spins or orbitals brings, so the crystal may be unstable against one.", "Through its 8 S, Sn shares edges with 2 Sn and 4 Ga, and corners with 4 Sn and 8 Ga. Through its 4 S, Ga shares edges with 2 Sn and 2 Ga, and corners with 4 Sn.", "The formation energy is relative to α-Ga, grey Sn and orthorhombic S₈.", "No moments survive from a start with parallel spins.", "The band gap is indirect, from the zone-boundary point k = (0, 1, 0) to a point near k = (0.27, 0.33, 0). The least direct gap lies at the zone-boundary point k = (0, 1, 0). Here k is in the reciprocal axes of the conventional cell."]}, "run_times": {"relaxation_and_ground_state": ["The learned potential PET-MAD, first guess at the structure, which DFT may not use (14 atoms): 15 s on 4 vCPUs (Intel Xeon).", "r²SCAN single point, 3 runs (14 atoms): from 11 s (24 k-points) to 19 s (32 k-points, spin-polarised) on 4 vCPUs (AMD EPYC), summing to 45 s.", "r²SCAN relaxation, 3 runs (14 atoms): from 14 s (24 k-points, 4 steps) to 23 s (24 k-points, 6 steps) on 4 vCPUs (AMD EPYC), summing to 56 s.", "r²SCAN relaxation (14 atoms, 120 k-points, 2 steps): 10 s on 16 vCPUs (AMD EPYC).", "r²SCAN single point with band energies (14 atoms, 32 k-points, bands at 57 k-points): 10 s on 16 vCPUs (AMD EPYC).", "r²SCAN single point with band energies (14 atoms, 32 k-points, bands at 24 k-points): 16 s on 4 vCPUs (AMD EPYC).", "r²SCAN+SOC single point with band energies (14 atoms, 24 k-points, bands at 11 k-points): 9 s on 16 vCPUs (AMD EPYC).", "Together these used 17 vCPU-minutes."]}}